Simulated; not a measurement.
{"material": "NbMnGe on 4H-SiC(000-1)", "family": "contacts to silicon carbide", "design": {"semiconductor": "4H-SiC", "face": "(000-1)", "contact": "NbMnGe"}, "method": "Our DFT code. The contact is strained by up to 7% to fit the semiconductor's face, in up to eight orientations. For each, the learned potential PET-MAD searches where the two crystals end and how their outer atoms lie. Cells are ranked by its interface energy plus its energy for straining 1 nm of the contact. The lowest four, of those within 0.4 J/m² of the lowest, are relaxed in r²SCAN with PAW at 480 eV. Each alternates semiconductor and contact, with no vacuum and two interfaces, which are searched separately. Unless the face is polar, its barrier is the mean of the two. The electrostatic potential in the semiconductor's middle places the bulk's HSE06 band edges against r²SCAN's Fermi level, and the result is the mean over the cells. A cell's k-mesh is shifted to leave out the zone's centre and its other high-symmetry points, so that r²SCAN's narrow gap holds the Fermi level back less. VASP supplied the edges' small steps from the k-mesh to the true extrema, and the valence edge's rise by spin–orbit coupling.", "check_against_measurements": {"summary": "This method failed its comparison with measurements on such contacts. Against 8 published barriers of cleanly laid or reacted contacts on bare 6H-SiC, it was 0.39 eV off (root mean square), and 0.18 eV too high on average. Seven more, on oxygen-covered 3C-SiC, were 0.71 eV too low. Over all 15, the difference between two contacts was 0.51 eV off, which is worse than the 0.41 eV of predicting none, and had the right sign in only 12 of 23 pairs that differ by 0.2 eV or more. Most compounds, and interface energies, are unchecked. The calculated gaps are 0.11 to 0.14 eV under the measured ones in Hara's thesis (Kyoto University). So these values are this method's, and aren't known to be a real contact's.", "properties": {}}, "no_result": "1 of its 1 cells gave no result, as their electrons didn't reach self-consistency, their distances or energies were impossible, or their runs were lost.", "run_times": ["structure search with the learned potential PET-MAD, 2 runs (108 to 183 atoms): 446 to 822 s each on 16 vCPUs (AMD EPYC, Intel Xeon)."]}